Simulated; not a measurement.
{"film": "Cu", "face": "Cu(111)", "precursor": "Cu(P(CH3)3)(acac)", "co_reactants": ["Al(CH3)3"], "abbreviations": {"Hacac": "acetylacetone (enol), C5H8O2", "acac": "acetylacetonate, C5H7O2"}, "about": "A calculated cycle of thermal atomic layer deposition (ALD), in growth on one face of the film itself, so it says nothing of nucleation on another material. Its values are calculated, and use a measurement only where they say so. The precursor and the process may never have been tried, and volatility wasn't calculated. * marks an adsorbed species, (g) a gas and (s) a solid. Formulas show which atoms are joined, and no multiple bonds.", "caveat": "In rev-vdW-DF2's tests of this slab with Cl, CO and an adatom, a finer k-mesh than the energies' moved an energy of adsorption by up to 0.02 eV (1.4%), a wider cell (where the site was the same) by 0.03 eV (2.2%), and more held layers by 0.04 eV (3.0%), where the percentages are of those energies' mean size.", "series": ["Thermal ALD on Cu(111) with Al(CH3)3, in which the metal's precursor changes", "Thermal ALD on Cu(111) from Cu(P(CH3)3)(acac), in which the co-reactant changes", "Thermal ALD from Cu(P(CH3)3)(acac) and Al(CH3)3, in which the film or its face changes"], "conditions": "Cu(P(CH3)3)(acac) at 10 Pa for 2 s, then Al(CH3)3 at 100 Pa for 10 s, each followed by 5 s in vacuum. Single Al(CH3)3 units are in equilibrium with larger molecules, which are taken to land as such units with no barrier.", "method": {"slab": "The slab was cut from the crystal at rev-vdW-DF2's lattice (a = 3.608 Å), and is 6.2 Å thick, with its lowest 50% of atoms held.", "dft": "Plane-wave PAW DFT in our DFT code. Each adsorbed fragment and each step was calculated alone on a slab about 11 to 14 Å wide. Learned potentials proposed poses and paths, and rev-vdW-DF2 gave the structures and the adsorbates' harmonic vibrations. r²SCAN+rVV10, optB88-vdW and RPBE are single points on those. optB88-vdW is close kin to rev-vdW-DF2, so their agreement shows little. RPBE has no dispersion, and can leave a molecule unbound on those structures, which acts as a false barrier to its landing, so its kinetics means little for bulky precursors.", "network": "The steps were listed by rule: the loss of each ligand, the scissions of small fragments, chosen transfers of H and of ligands, and the ways to volatile products. A step outside that list may be faster. A metal complex or silane that any of our cycles doses is taken only in the pose in which it lands, even where a step makes it on the face. Some have a form that is lower by 0.2 to about 2 eV, so such a step can be far too slow. A larger ligand breaks down only by the one or two routes that a rough search with the learned potential PET-MAD found easiest, and takes H in one order. That choice matters: for one Ru precursor, adding other cycles' carbon fragments cut the growth 7 to 600 times, and the precursor's own deposition thousands of times. The co-reactant by itself runs on all this cycle's steps, which depend on the precursor's ligands, so its own deposit, and whether growth counts as self-limited, can differ greatly between cycles on one face.", "rates": "Harmonic transition-state theory, on the adsorbates' own modes less a saddle's lowest, with those under 50 cm⁻¹ raised to that, and ideal gases with their full entropy. There's no tunnelling, and equivalent paths count once. Diffusion and a molecule's landing in its adsorbed state are assumed to have no barrier. An atom joins or leaves a solid, with no barrier, as a bare adatom. On a flat face a lone one usually lies well above the solid, so the last ligand may leave more easily at a real step or island. A metal atom can also do so with one of the face's O, as at a kink, and in a further run with one halogen. Either can give etching, which may or may not be real. Where DFT's layers of a compound film's own elements, or of Al or Zn, gather into islands, atoms also pass straight between those and the solids, which can speed etching as well as growth, though a step's values are a lone adatom's. Other atoms first have to leave theirs.", "simulation": "Our own mean-field rate equations, with 15 sites a nm² and nothing fitted to measurements, ran from the clean face for up to 100 cycles. Residues can go on building up for thousands, so even a growth that isn't marked as still changing may later fall, or stop. By-products never return, one with a metal, Si or B but no C or H leaves no faster than its vapour pressure in that functional allows (where it isn't also a reactant, and the calculated solids and 100 Pa of O2 can make it up; RPBE's is often many powers of ten above the others', and can give false etching), and the face keeps its structure. In a cycle, residues stay on top and block the face, and a solid that their chemical potentials favour is only noted. The precursor was also run by itself, on the steps that all its cycles on this face share, and once more with its metal's carbides, nitrides, oxides and phosphides free to grow and one atomic layer of the film within reach. Any carbon of its own can also become graphite, with no barrier, in a third such run, and in no other. In those three its own O, and its N except on a nitride, are crowded as its other fragments are. No other solid has a surface of its own, so the model can miss the growth of an oxide that ends a real window. The cycles ended sooner only where they repeated exactly, or were very slow to integrate. Any others are marked as still changing if their deposit varied by over 5% plus 0.005 atoms a nm² in the last 30, unless they swing. A swing's mean can depend on the time steps. Bare foreign adatoms that are under 1e-20 a site name no solid, unless the face also holds islands of them, or bare carbon chains.", "crowding": "A fragment's binding weakens as in DFT's layers of it, or of one with the same two or more atoms other than H, and steeply beyond the densest, which a small cell can make too sharp for a large ligand. Any other, and NH3, is raised by the layer's spreading pressure times its van der Waals footprint, and if it's volatile by at most its binding. Any attraction in DFT's layers is left out, unless single atoms gather into islands. A gas with a calculated vapour pressure counts as volatile above 1e-4 Pa, a sharp switch that can itself start or stop the growth. Only this cycle's own layers lend their curves, so another cycle on this face may crowd the same fragment differently. A molecule that may lie on top of the layer takes almost no room, so one that evaporates slowly can pile up past a layer. A metal complex's saddle is raised as its reactants are, and any other by the mean of its two sides. There are no hydrogen bonds between unlike species, so NH3 and H2O are hindered too much. In 5678 of our rev-vdW-DF2 calculations of a fragment or a saddle in a layer of another, made after this rule was chosen, the mean rise was 0.52 eV, and 0.80 eV by this rule, whose mean error was 0.50 eV (77% of the rises' mean size). 40% of those layers were of O, CO, Cl or F, and 75% on pure metals. A full layer can jam, since a step's products need their whole size in it, which can give a false lack of growth. Growth can be very sensitive to those sizes: making one residue 7% smaller cut one cycle's a hundredfold, and giving fragments that differ only in H their own sizes, in place of one, moved some onsets by over 200 K, in several functionals alike. The model also assumes that H crowds only H, that bare metal atoms crowd only each other, that a co-reactant's own O, N, halogen, Si, B, Al or Zn species crowd only each other (but for O beside a halide or oxide precursor), and that all the rest crowd each other. In DFT's layers those groups do crowd each other. The assumption stands in for a real layer's defects and for reactions on top of it, so the groups' amounts can add up to more than a real face holds. One further run has a single group. Where a layer was calculated in two cells, and its lone fragment binds more strongly in the wider one than in the narrower, that gain is left out, as is any smaller repulsion."}, "checks_against_measurements": ["This model missed our pass mark against published processes (70% of each outcome right, and temperatures within 50 K, better than guessing their median and 75% in order). So did an earlier version, whose cases guided its changes. It ran at its own doses, on flat faces, and is fitted to no case, but wasn't built blind to any. Growth counted, self-limited or not, at any temperature that the paper tried, unless one foreign solid stayed favoured. The figures are rev-vdW-DF2's. Its new cases are too few for a pass. Of 6 processes that grew the metal, it grew it in 3, but all of those are just old cases with one more dose. In 6 that grew an oxide or a nitride, it grew no metal, but nothing else either. For 7 precursors, its temperatures of decomposition were a mean 219 K from the published ones (42% of the absolute temperature; +162 K with its sign), or 120 K (23%; +40 K) if their carbon can become graphite, against 85 K for guessing their median. Many of the published ones are only upper bounds, and one is disputed. On the old cases, which are no test of the changes, it grew the metal in 19 of the 24 that did (RPBE in 4, and rev-vdW-DF2 in 2 if every adsorbate crowds every other), and wrongly in 3 of the 11 that didn't. It was off by 78 K (16%; +58 K) in 18 lowest reported temperatures of growth, against 47 K for guessing, and by 267 K (50%; +255 K) in 8 of decomposition, or 126 K (24%; +37 K) with graphite, against 86 K. Temperatures outside 50 to 650 °C count as those ends, and without graphite 9 of the 15 precursors didn't decompose below 650 °C. Most of the processes that grew the metal burn the ligands of Ru, Rh or Ir, and none confirms the model's growth from a chloride, or of a silicide or an aluminide.", "The model also missed our pass mark on published processes for Co, Cu, Ni, Pt, W and four nitrides, with no silicide or aluminide among them. They were listed beforehand, but the model was then changed after runs on closely related cycles, and a few weren't calculated. In rev-vdW-DF2 it grew the metal in 13 of 15 that did (7 if every adsorbate crowds every other, and 4 in RPBE), though two of those were only a Cu precursor's own decomposition. The count stayed at 13 until more of nitrogen's steps were added, which made it 14, but that came after these results had been seen, so the gain is no test. It grew the metal in just 2 of 12 more that had been set aside as poorer tests. It grew a conducting nitride in 2 of 10 that did, and only from 450 °C. Of 28 that gave an oxide, another nitride or nothing, it wrongly grew the conductor in 11 (4 with that crowding), and nothing in 14. With O₂ or O₃ as the only co-reactant, all 12 processes of Co, Cu, Ni and W really gave oxides, but it gave the metal in 7. It was off by a mean 122 K (23% of the absolute temperature; +89 K with its sign) in 11 lowest reported temperatures of growth, most of all on the nitrides, against 79 K for guessing their median. In 11 temperatures of decomposition, many only bounds and none on Cu or Ni, it was off by 264 K (51%; +264 K), or 135 K (26%; +84 K) with graphite, against 66 K. Those figures count as 650 °C the 2 that didn't grow below that, and the 7 that didn't decompose (1 with graphite).", "Against the tabulated enthalpies of 26 whole reactions of 12 precursors (halides, carbonyls and RuO₄), for each molecule of precursor, the mean absolute error was 1.57 eV (47% of the mean size) in rev-vdW-DF2, 1.59 (47%) in r²SCAN+rVV10, 1.94 (57%) in optB88-vdW and 1.76 (52%) in RPBE. Every one was too far uphill in every method, so the methods' spread doesn't show this error. VASP repeated three of them in all but RPBE, and was a further 0.05 to 0.36 eV uphill (2% to 13% of the error). In rev-vdW-DF2, 93 differences between them of over 0.3 eV (5.1 on average) were 15% off, and 95% had the right sign. So rev-vdW-DF2 missed our pass mark (0.5 eV and 15%). For 3 that burn two precursors' ligands, the mean absolute error was 5.53 eV (8.9% of the mean size) in rev-vdW-DF2, 4.46 (7.1%) in r²SCAN+rVV10, 5.67 (9.1%) in optB88-vdW and 4.88 (7.8%) in RPBE. So rev-vdW-DF2 missed our pass mark (the same).", "Against 15 barriers of small molecules on Ru, Rh, Ir and NiAl, derived from measurements (three are those of functionals that match molecular beams, one of them RPBE), the mean absolute error was 0.41 eV (46% of the mean size) in rev-vdW-DF2, 0.50 (55%) in r²SCAN+rVV10, 0.35 (39%) in optB88-vdW and 0.16 (18%) in RPBE. On average rev-vdW-DF2 put the 7 from the gas 0.56 eV (77%) too low, the 5 splittings on the surface 0.29 eV (31%) too low and the 3 recombinations 0.28 eV (22%) too high. In rev-vdW-DF2, 29 differences between them of over 0.2 eV (0.87 on average) were 58% off, and 86% had the right sign. So rev-vdW-DF2 missed our pass mark (0.2 eV and 25%, with differences under 50% off and 85% right in sign). RPBE met it. Trends between faces are barely tested. No measured case had a halogen, a precursor or a large ligand, or was on Mo or a silicide.", "Against 9 binding energies of H, O and small molecules on Ru, Rh and Ir, derived from measurements, the mean absolute error was 0.33 eV (29% of the mean size) in rev-vdW-DF2, 0.49 (43%) in r²SCAN+rVV10, 0.33 (29%) in optB88-vdW and 0.29 (25%) in RPBE. In rev-vdW-DF2, all of them were too strong. RPBE's error is mostly that of NH₃ and two alkanes, which it binds too weakly or not at all. In rev-vdW-DF2, 7 differences between them of over 0.2 eV (0.61 on average) were 25% off, and 100% had the right sign. So rev-vdW-DF2 missed our pass mark (0.2 eV and 25%, with differences under 50% off and 85% right in sign). Trends between faces are barely tested. No measured case had a halogen, a precursor or a large ligand, or was on Mo or a compound."], "this_network": {"fragments": 69, "steps": {"with a saddle": 93, "with an estimated top": 3}, "layers": 15}, "how_steps_are_given": "Each functional's list is the reaction energy and the barrier (electronic, in eV), and log10 of the rate constant per second at 200, 300 and 400 °C. All are for the bare face, and count from reactants that lie apart, so crowding changes them. A rate is the constant times each reactant's coverage, and a landing's is for one site at its dose's pressure. The bonds and the prefactor are rev-vdW-DF2's, and the prefactor goes with the electronic barrier at 300 °C. The lists of fastest steps rank only scissions, chosen transfers and desorption, and not additions or most other reverse steps, which may be faster.", "cycle": {"simulation": "rev-vdW-DF2's at 275 °C", "outcome": "self-limited growth, with solid Al2O3 favoured", "its mean cycle's balance for each Cu atom, to two figures, without traces but with side reactions, which an endless supply of gas can make huge": "Cu(P(CH3)3)(acac)(g) + Al(CH3)3(g) → Cu(s) + Al(acac)(CH3)2(g) + P(CH3)3(g) + CH3(g)", "route": "One closed route along that cycle's net flows, for one unit of Cu. Others run beside it, so its net reaction needn't be the balance.", "net": {"reaction": "Cu(P(CH3)3)(acac)(g) + Al(CH3)3(g) → Cu(s) + Al(acac)(CH3)2(g) + P(CH3)3(g) + CH3(g)", "electronic energy, and free energy at 200, 300 and 400 °C with each gas at 1 bar, in eV": {"rev-vdW-DF2": [-0.54, -1.13, -1.23, -1.33], "r²SCAN+rVV10": [-0.86, -1.46, -1.56, -1.66], "optB88-vdW": [-0.59, -1.18, -1.28, -1.39], "RPBE": [-0.33, -0.93, -1.03, -1.13]}, "agreement": "The functionals agree on the sign at 300 °C, where they differ by up to 0.53 eV, or 42% of its mean size.", "by_other_methods": {"about": "Enthalpy at 298 K, partly from measurement. The gases and the solid's free atoms are in each method, in Gaussians, with rev-vdW-DF2's vibrations. The atoms condense by their elements' measured enthalpies of sublimation (CRC Handbook, 2000), and a compound forms from its elements in rev-vdW-DF2. It has no spin–orbit coupling, whose lowering of a heavy atom would put deposition further downhill. No rate or simulation uses it. Against the tabulated enthalpies of 12 reductions of gaseous halides and oxides by H₂, the mean absolute error was 0.46 eV (20% of the mean size) in ωB97M-V, 0.55 (23%) in ωB97M(2) and 0.35 (15%) in CCSD(T). So ωB97M-V missed our pass mark (0.5 eV and 15%). On the 26 reactions by which the slabs' methods were checked, the mean absolute error was 0.72 eV (21% of the mean size) in ωB97M-V, 0.85 (25%) in ωB97M(2) and 0.32 (9.4%) in CCSD(T). On the 3 that burn ligands, the mean absolute error was 1.68 eV (2.7% of the mean size) in ωB97M-V, 1.68 (2.7%) in ωB97M(2) and 0.32 (2.1%) in CCSD(T) (on the 1 that gave a value). No scored case had Rh or Ir.", "enthalpy_at_25_°C_eV": {"CCSD(T)": -0.41, "ωB97M-V": -0.66, "ωB97M(2)": -0.26}}}, "doses": [{"dose": "Cu(P(CH3)3)(acac)", "sum": "Cu(P(CH3)3)(acac)(g) + Al(CH3)* → Cu(s) + Al(acac)(CH3)* + P(CH3)3(g)", "steps": [{"step": "Cu(P(CH3)3)(acac)(g) → Cu(P(CH3)3)(acac)*", "rev-vdW-DF2": [-1.8, 0.0, 3.7, 3.7, 3.6], "r²SCAN+rVV10": [-2.34, 0.0, 3.7, 3.7, 3.6], "optB88-vdW": [-2.01, 0.0, 3.7, 3.7, 3.6], "RPBE": [0.26, 0.26, -4.7, -4.1, -3.6]}, {"step": "Cu(P(CH3)3)(acac)* → Cu(P(CH3)3)* + acac*", "rev-vdW-DF2": [0.33, 0.37, 9.1, 9.7, 10.2], "r²SCAN+rVV10": [0.28, 0.33, 9.5, 10.1, 10.5], "optB88-vdW": [0.36, 0.37, 9.0, 9.7, 10.2], "RPBE": [0.06, 0.37, 9.0, 9.7, 10.2], "bonds_at_the_saddle": "Cu–O 2.34 Å", "log10_prefactor": 13.0}, {"step": "Al(CH3)* + acac* → Al(acac)(CH3)*", "rev-vdW-DF2": [-1.95, 0.03, 12.1, 12.1, 12.2], "r²SCAN+rVV10": [-1.78, 0.08, 11.6, 11.7, 11.8], "optB88-vdW": [-2.04, 0.0, 12.4, 12.4, 12.4], "RPBE": [-2.01, 0.12, 11.2, 11.4, 11.5], "bonds_at_the_saddle": "Al–O 2.94 Å", "log10_prefactor": 12.4}, {"step": "Cu(P(CH3)3)* → Cu* + P(CH3)3*", "rev-vdW-DF2": [0.17, 0.7, 5.1, 6.4, 7.3], "r²SCAN+rVV10": [0.14, 0.63, 5.8, 6.9, 7.7], "optB88-vdW": [0.17, 0.71, 5.0, 6.3, 7.2], "RPBE": [0.54, 1.05, 1.4, 3.3, 4.6], "bonds_at_the_saddle": "Cu–P 2.43 Å", "log10_prefactor": 12.5}, {"step": "P(CH3)3* → P(CH3)3(g)", "rev-vdW-DF2": [1.46, 1.46, 1.7, 4.2, 6.0], "r²SCAN+rVV10": [1.77, 1.77, -1.5, 1.5, 3.7], "optB88-vdW": [1.51, 1.51, 1.2, 3.8, 5.6], "RPBE": [0.48, 0.48, 12.2, 12.8, 13.1], "log10_prefactor": 17.1}, {"step": "Cu* → Cu(s)", "reaction_energy_eV": {"rev-vdW-DF2": -0.81, "r²SCAN+rVV10": -0.97, "optB88-vdW": -0.76, "RPBE": -0.7}}]}, {"dose": "Al(CH3)3", "sum": "Al(acac)(CH3)* + Al(CH3)3(g) → Al(acac)(CH3)2(g) + Al(CH3)* + CH3(g)", "steps": [{"step": "Al(CH3)3(g) → Al(CH3)3*", "rev-vdW-DF2": [-0.78, 0.0, 5.0, 4.9, 4.9], "r²SCAN+rVV10": [-1.11, 0.0, 5.0, 4.9, 4.9], "optB88-vdW": [-0.85, 0.0, 5.0, 4.9, 4.9], "RPBE": [0.27, 0.27, -1.9, -1.2, -0.7]}, {"step": "Al(CH3)3* → Al(CH3)2* + CH3*", "note": "Its top isn't a converged saddle, but is held where a learned potential's was.", "rev-vdW-DF2": [0.06, 0.23, 10.6, 11.0, 11.3], "r²SCAN+rVV10": [-0.01, 0.21, 10.8, 11.2, 11.5], "optB88-vdW": [0.16, 0.3, 9.9, 10.5, 10.8], "RPBE": [0.05, 0.25, 10.4, 10.9, 11.2], "log10_prefactor": 13.1}, {"step": "Al(CH3)2* → Al(CH3)* + CH3*", "rev-vdW-DF2": [0.26, 0.53, 5.8, 6.8, 7.5], "r²SCAN+rVV10": [0.1, 0.47, 6.5, 7.4, 8.0], "optB88-vdW": [0.38, 0.59, 5.2, 6.3, 7.1], "RPBE": [0.44, 0.68, 4.3, 5.6, 6.5], "bonds_at_the_saddle": "Al–C 2.88 Å", "log10_prefactor": 11.5}, {"step": "Al(acac)(CH3)* + CH3* → Al(acac)(CH3)2*", "rev-vdW-DF2": [0.16, 0.81, 3.5, 5.0, 6.1], "r²SCAN+rVV10": [0.39, 0.91, 2.5, 4.2, 5.4], "optB88-vdW": [0.06, 0.75, 4.2, 5.6, 6.6], "RPBE": [-0.4, 0.78, 3.9, 5.4, 6.4], "bonds_at_the_saddle": "Al–C 2.09 Å", "log10_prefactor": 12.2}, {"step": "Al(acac)(CH3)2* → Al(acac)(CH3)2(g)", "rev-vdW-DF2": [0.72, 0.72, 9.9, 11.1, 11.9], "r²SCAN+rVV10": [0.95, 0.95, 7.4, 9.0, 10.1], "optB88-vdW": [0.9, 0.9, 8.0, 9.5, 10.5], "RPBE": [-0.38, 0.0, 13.0, 13.1, 13.1], "log10_prefactor": 17.4}, {"step": "CH3* → CH3(g)", "rev-vdW-DF2": [1.63, 1.63, -0.2, 2.6, 4.5], "r²SCAN+rVV10": [1.7, 1.7, -0.9, 2.0, 4.1], "optB88-vdW": [1.55, 1.55, 0.6, 3.3, 5.1], "RPBE": [1.05, 1.05, 5.9, 7.7, 8.9], "log10_prefactor": 16.9}]}]}, "competing_reactions": {"fastest_steps_of_each_reactant_and_ligand": {"Cu(P(CH3)3)(acac)*": [{"step": "Cu(P(CH3)3)(acac)* → Cu(P(CH3)3)* + acac*", "values": "as above"}, {"step": "Cu(P(CH3)3)(acac)* → Cu(acac)* + P(CH3)3*", "rev-vdW-DF2": [-0.07, 0.37, 8.0, 8.7, 9.2], "r²SCAN+rVV10": [-0.1, 0.32, 8.6, 9.2, 9.6], "optB88-vdW": [0.0, 0.39, 7.8, 8.6, 9.1], "RPBE": [-0.36, 0.61, 5.4, 6.6, 7.4], "bonds_at_the_saddle": "Cu–P 2.53 Å", "log10_prefactor": 12.0}, {"step": "Cu(P(CH3)3)(acac)* + H* → Cu(P(CH3)3)* + Hacac*", "note": "Its top isn't a converged saddle, but is held where a learned potential's was.", "rev-vdW-DF2": [0.24, 0.9, 4.6, 6.2, 7.4], "r²SCAN+rVV10": [0.56, 1.08, 2.7, 4.6, 6.0], "optB88-vdW": [0.27, 0.95, 4.1, 5.8, 7.0], "RPBE": [-0.36, 0.87, 4.9, 6.5, 7.6], "log10_prefactor": 14.2}, {"step": "Cu(P(CH3)3)(acac)* → Cu(P(CH3)3)(acac)(g)", "rev-vdW-DF2": [1.8, 1.8, -0.5, 2.7, 4.9], "r²SCAN+rVV10": [2.34, 2.34, -6.2, -2.0, 1.0], "optB88-vdW": [2.01, 2.01, -2.7, 0.9, 3.4], "RPBE": [-0.26, 0.0, 13.0, 13.1, 13.1], "log10_prefactor": 18.6}], "Al(CH3)3*": [{"step": "Al(CH3)3* → Al(CH3)2* + CH3*", "values": "as above"}, {"step": "Al(CH3)3* → Al(CH3)3(g)", "rev-vdW-DF2": [0.78, 0.78, 8.6, 9.9, 10.8], "r²SCAN+rVV10": [1.11, 1.11, 5.1, 7.1, 8.4], "optB88-vdW": [0.85, 0.85, 7.9, 9.3, 10.3], "RPBE": [-0.27, 0.0, 13.0, 13.1, 13.1], "log10_prefactor": 16.8}], "acac*": [{"step": "acac* → CH3C(O)CHC(CH2)O* + H*", "rev-vdW-DF2": [0.44, 1.16, 1.4, 3.2, 4.5], "r²SCAN+rVV10": [0.18, 1.05, 2.5, 4.1, 5.3], "optB88-vdW": [0.57, 1.29, -0.1, 2.0, 3.5], "RPBE": [0.95, 1.57, -3.0, -0.4, 1.4], "bonds_at_the_saddle": "C–H 1.68 Å", "log10_prefactor": 13.4}, {"step": "acac* → CH3C(CH)O* + CH3CO*", "rev-vdW-DF2": [1.1, 1.28, -0.8, 1.4, 3.1], "r²SCAN+rVV10": [1.03, 1.26, -0.6, 1.6, 3.2], "optB88-vdW": [1.2, 1.38, -1.9, 0.6, 2.3], "RPBE": [1.09, 1.5, -3.2, -0.5, 1.4], "bonds_at_the_saddle": "C–C 2.19 Å", "log10_prefactor": 12.7}], "P(CH3)3*": [{"step": "P(CH3)3* → P(CH3)3(g)", "values": "as above"}, {"step": "P(CH3)3* → P(CH3)2* + CH3*", "rev-vdW-DF2": [0.85, 1.66, -4.4, -1.4, 0.7], "r²SCAN+rVV10": [0.63, 1.66, -4.4, -1.4, 0.8], "optB88-vdW": [0.95, 1.71, -4.9, -1.8, 0.4], "RPBE": [1.01, 1.84, -6.2, -2.9, -0.5], "bonds_at_the_saddle": "C–P 2.58 Å", "log10_prefactor": 13.3}], "CH3*": [{"step": "CH3* → CH3(g)", "values": "as above"}, {"step": "CH3* → CH2* + H*", "rev-vdW-DF2": [0.78, 1.39, -0.8, 1.6, 3.2], "r²SCAN+rVV10": [0.71, 1.39, -0.8, 1.5, 3.2], "optB88-vdW": [0.83, 1.44, -1.3, 1.1, 2.8], "RPBE": [0.87, 1.47, -1.6, 0.9, 2.6], "bonds_at_the_saddle": "C–H 2.09 Å", "log10_prefactor": 13.8}]}, "the_precursor_alone": {"about": "One dose and purge of the precursor on the clean face at 400 °C, in rev-vdW-DF2's simulation.", "gases_given_off_less_taken_up_per_nm2": {"Cu(P(CH3)3)(acac)(g)": -88, "P(CH3)3(g)": 88, "Cu(acac)2(g)": 38, "CH2CO(g)": 6.7, "Hacac(g)": 5.1, "H2O(g)": 2.6, "CH3CCH(g)": 2.4}, "left_on_each_nm2": {"CH3C(C)O*": 2.9, "CH2CC*": 1.2, "O*": 1.1, "CH3CC*": 0.084, "CH3C(CH)O*": 0.054}, "one_of_its_routes": "Cu(P(CH3)3)(acac)(g) → 1/2 Cu(s) + 1/2 Cu(acac)2(g) + P(CH3)3(g)", "steps": [{"step": "Cu(P(CH3)3)(acac)(g) → Cu(P(CH3)3)(acac)*", "values": "as above"}, {"step": "Cu(P(CH3)3)(acac)* → Cu(acac)* + P(CH3)3*", "values": "as above"}, {"step": "Cu(acac)* → Cu* + acac*", "times": "1/2", "rev-vdW-DF2": [0.57, 0.67, 5.7, 7.0, 7.8], "r²SCAN+rVV10": [0.52, 0.65, 5.9, 7.1, 7.9], "optB88-vdW": [0.53, 0.62, 6.3, 7.4, 8.2], "RPBE": [0.96, 1.08, 1.3, 3.3, 4.7], "bonds_at_the_saddle": "Cu–O 2.54 Å", "log10_prefactor": 12.8}, {"step": "Cu(acac)* + acac* → Cu(acac)2*", "times": "1/2", "rev-vdW-DF2": [0.04, 0.14, 10.9, 11.1, 11.3], "r²SCAN+rVV10": [0.05, 0.14, 10.8, 11.1, 11.3], "optB88-vdW": [-0.02, 0.09, 11.4, 11.6, 11.7], "RPBE": [0.54, 0.54, 7.2, 8.2, 9.0], "bonds_at_the_saddle": "Cu–O 2.41 Å", "log10_prefactor": 12.4}, {"step": "Cu(acac)2* → Cu(acac)2(g)", "times": "1/2", "rev-vdW-DF2": [1.55, 1.55, 1.6, 4.4, 6.4], "r²SCAN+rVV10": [2.0, 2.0, -3.2, 0.4, 2.9], "optB88-vdW": [1.8, 1.8, -1.0, 2.2, 4.5], "RPBE": [-0.94, 0.0, 13.0, 13.1, 13.1], "log10_prefactor": 18.0}, {"step": "P(CH3)3* → P(CH3)3(g)", "values": "as above"}, {"step": "Cu* → Cu(s)", "times": "1/2", "values": "as above"}]}, "by_thermodynamics": {"about": "Each reactant's most favourable overall reaction by itself or with the film, whatever its rate, among the calculated solids and this network's gases, by rev-vdW-DF2's free energy at 300 °C.", "Cu(P(CH3)3)(acac)": {"reaction": "2 Cu(s) + Cu(P(CH3)3)(acac)(g) → Cu3P(s) + 3 C(s) + CO2(g) + 4 CH4(g)", "electronic energy, and free energy at 200, 300 and 400 °C with each gas at 1 bar, in eV": {"rev-vdW-DF2": [-2.34, -4.97, -5.47, -5.94], "r²SCAN+rVV10": [-2.42, -5.05, -5.55, -6.03], "optB88-vdW": [-2.23, -4.86, -5.36, -5.83], "RPBE": [-2.19, -4.82, -5.31, -5.79]}, "agreement": "The functionals agree on the sign at 300 °C, where they differ by up to 0.24 eV, or 4% of its mean size."}, "Al(CH3)3": {"reaction": "3 Cu(s) + Al(CH3)3(g) → Cu3Al(s) + 3/4 C(s) + 9/4 CH4(g)", "electronic energy, and free energy at 200, 300 and 400 °C with each gas at 1 bar, in eV": {"rev-vdW-DF2": [-2.03, -2.38, -2.45, -2.52], "r²SCAN+rVV10": [-2.12, -2.47, -2.55, -2.61], "optB88-vdW": [-1.83, -2.18, -2.25, -2.32], "RPBE": [-1.89, -2.24, -2.31, -2.38]}, "agreement": "The functionals agree on the sign at 300 °C, where they differ by up to 0.30 eV, or 13% of its mean size."}}, "decomposition_in_the_gas": {"method": "Single points in Gaussian bases in our DFT code, on PBE0-D3(BJ) structures, for the single steps that a search with the learned potential OrbMol-v2 found likeliest. Saddles have transition-state theory's rates, and bonds that break without one a ceiling, from rejoining at every collision. The rates are for 10 Pa of the vapour in 100 Pa of N2, and are forward ones alone, so less is lost where the products rejoin. Surfaces, chains and routes of several steps aren't counted, and can be far faster. Against 5 measured rates of silanes' and aluminium alkyls' eliminations at high pressure, the rates were off by a mean factor of 18.1 in ωB97M-V, 19.8 in PBE0-D3(BJ) and 86.0 in r²SCAN-D4. As free-energy barriers, in ωB97M-V, 8 differences between them of over 0.2 eV (0.68 on average) were 29% off, and 100% had the right sign. So ωB97M-V missed our pass mark (tenfold, with differences under 50% off and 85% right in sign). No transition metal's rate was checked, nor the slowing at low pressure. These rates aren't in the simulation.", "Cu(P(CH3)3)(acac)": {"fastest_at_400_°C": "Cu(P(CH3)3)(acac) → Cu(acac) + P(CH3)3", "log10 of a ceiling on the calculated channels' forward rate per second at 200, 300 and 400 °C": {"ωB97M-V": [-0.7, 2.6, 4.8], "PBE0-D3(BJ)": [-2.0, 1.4, 3.9], "r²SCAN-D4": [-4.5, -0.6, 2.1], "ωB97M(2)": [-3.0, 0.6, 3.1], "CCSD(T)": [-1.6, 1.8, 4.1]}}, "Al(CH3)3": {"fastest_at_400_°C": "Al(CH3)3 → Al(CH3)2 + CH3", "log10 of a ceiling on the calculated channels' forward rate per second at 200, 300 and 400 °C": {"ωB97M-V": [-21.6, -14.8, -9.9], "PBE0-D3(BJ)": [-18.9, -12.6, -8.1], "r²SCAN-D4": [-17.6, -11.4, -7.1], "ωB97M(2)": [-21.1, -14.3, -9.6], "CCSD(T)": [-20.3, -13.7, -9.0]}}}}, "simulated_growth": {"about": "Simulated every 25 °C. Growth is the metal's atoms a nm² in the last cycle, and counts from 0.15. It's unlimited, as in chemical vapour deposition, if it's over 30 or if a dose of the precursor by itself still deposits over a quarter as much after 200 to 1,900 s of it, on the shared steps, which lack any traps or routes that this cycle's add. That deposit may then still be changing, by tenfold or more. What one reactant deposits otherwise is named at about that share, and etching is a net loss of the metal. Such rates assume an endless supply of gas. Self-limited growth needn't be saturated, since the cycle may clear the residues that stop a reactant by itself. A window is where growth is self-limited, the metal's share of the deposit is within 9 at.% of the film's, the precursor doesn't go on depositing with its residues, and no foreign solid is named. One is named only if it's favoured at the end of every dose (in unlimited growth, of the precursor's), among the elements and the incomplete set of compounds, nearly all binary, that were calculated. The face also has to hold over one atom a nm² of each of its foreign elements, even if only in whole ligands, so a solid may be favoured within a window too. Of several, the one that gains most for each of its atoms is named, though another may be more stable. Where the cycles swing, and no solid passes that test in all of them, one that passes it in over half of them is named. All four functionals put every checked deposition from a halide, a carbonyl or RuO4 too far uphill, by about half of its enthalpy's mean size, so a lack of growth, or etching, may be false even where they agree.", "doubt": "The precursor's carbon has no sink in the model's main runs, so any that stays shuts the face, and limits the growth by assumption. A lack of deposition by the precursor alone, or a window's upper end, is therefore no sign that it's stable. In the other limit, if its carbon can also become graphite with no barrier, which may be too easy, the precursor alone first goes on depositing at 50 °C in rev-vdW-DF2. Only bare C atoms and chains become graphite, so any other fragments can jam the face, and delay that by over 100 K. Growth counts as self-limited at 175 to 350 °C in rev-vdW-DF2; 250 °C in r²SCAN+rVV10; 175 to 350 °C in optB88-vdW, though it's unlimited at a lower temperature. Only thresholds tell the two apart, so it may still rise in step with the dose. At 250 to 275 and 350 °C in rev-vdW-DF2 the cycles don't settle, but swing, and their mean is given. Such swings need the model's uniform layer, and may not be real.", "rev-vdW-DF2": {"outcomes": {"50 to 150 °C": "unlimited growth", "175 to 225 °C": "self-limited growth, with solid C favoured", "250 to 350 °C": "self-limited growth, with solid Al2O3 favoured", "375 °C": "the cycles deposit an excess of the co-reactant's metal, with solid Al2O3 favoured; the co-reactant by itself, from the clean face, goes on depositing its own metal", "400 to 450 °C": "growth, off the film's composition, with solid Al2O3 favoured; the co-reactant by itself, from the clean face, goes on depositing its own metal", "475 to 600 °C": "the cycles deposit an excess of the co-reactant's metal, off the film's composition, with solid C favoured; the co-reactant by itself, from the clean face, goes on depositing its own metal", "625 to 650 °C": "unlimited growth, off the film's composition, with solid Al2O3 favoured; the co-reactant by itself, from the clean face, goes on depositing its own metal"}, "°C": [100, 150, 200, 250, 300, 350, 400], "Cu in a cycle": [2300, 0.59, 0.29, 1.0, 2.7, 4.7, 0.54], "Al in a cycle": [0, 0, 0, 0, 0, 0, 3.4], "Cu from the precursor alone, with no sink for its carbon": [19000, 2100, 0.0054, 0, 0.014, 0.017, 0], "Cu from the precursor alone, if its residues can form solids, and its carbon graphite, with no barrier": [19000, 2100, 0.0055, 0, 0.014, 0.017, 0], "atoms from Al(CH3)3 alone, in one dose after a long exposure of the clean face": [0, 0, 0, 0, 0.03, 0.41, 3.9], "still_changing_in_the_last_cycle": "125 to 175, 225, 325 and 425 °C", "where_the_layer_swings_from_cycle_to_cycle_so_that_the_last_ones'_mean_is_given": "250 to 275, 350 and 475 to 500 °C", "C left in broken ligands by its first dose": [0.78, 3.4, 10, 17, 17, 14, 13]}, "r²SCAN+rVV10": {"outcomes": {"50 to 100 °C": "unlimited growth", "125 to 175 °C": "unlimited growth, with solid C favoured", "200 °C": "unlimited growth, with solid Al2O3 favoured", "225 °C": "no growth of Cu, with solid Al2O3 favoured", "250 °C": "self-limited growth, with solid Al2O3 favoured", "275 to 300 °C": "growth, with solid Al2O3 favoured; the co-reactant by itself, from the clean face, goes on depositing its own metal", "325 to 375 °C": "growth, off the film's composition, with solid Al2O3 favoured; the co-reactant by itself, from the clean face, goes on depositing its own metal", "400 to 450 °C": "the cycles deposit an excess of the co-reactant's metal, off the film's composition, with solid Al2O3 favoured; the co-reactant by itself, from the clean face, goes on depositing its own metal", "475 to 650 °C": "the cycles deposit an excess of the co-reactant's metal, off the film's composition, with solid C favoured; the co-reactant by itself, from the clean face, goes on depositing its own metal"}, "°C": [100, 150, 200, 250, 300, 350, 400], "Cu in a cycle": [3500, 66000, 140, 0.18, 2.0, 5.8, 7.6], "Al in a cycle": [0, 0, 0, 0, 0.043, 4.7, 60], "Cu from the precursor alone, with no sink for its carbon": [2600, 13000, 0, 0, 0, 0.0063, 0.011], "Cu from the precursor alone, if its residues can form solids, and its carbon graphite, with no barrier": [2600, 13000, 0, 0, 0, 0.01, 0.021], "atoms from Al(CH3)3 alone, in one dose after a long exposure of the clean face": [0, 0, 0, 0.067, 0.99, 10, 71], "still_changing_in_the_last_cycle": "75, 200 to 225 and 375 °C", "earlier_cycles_that_did_grow_where_the_last_doesn't,_if_ten_or_more": {"225 °C": 63}, "where_the_layer_swings_from_cycle_to_cycle_so_that_the_last_ones'_mean_is_given": "475 to 500 °C", "C left in broken ligands by its first dose": [4.6, 7.6, 13, 12, 17, 17, 16]}, "optB88-vdW": {"outcomes": {"50 to 150 °C": "unlimited growth", "175 °C": "self-limited growth", "200 to 250 °C": "self-limited growth, with solid C favoured", "275 to 350 °C": "self-limited growth, with solid Al2O3 favoured", "375 to 450 °C": "growth, off the film's composition, with solid Al2O3 favoured; the co-reactant by itself, from the clean face, goes on depositing its own metal", "475 to 650 °C": "the cycles deposit an excess of the co-reactant's metal, off the film's composition, with solid C favoured; the co-reactant by itself, from the clean face, goes on depositing its own metal"}, "°C": [100, 150, 200, 250, 300, 350, 400], "Cu in a cycle": [40000, 57000, 0.5, 1.5, 3.6, 5.8, 0.25], "Al in a cycle": [0, 0, 0, 0, 0, -0.055, 2.2], "Cu from the precursor alone, with no sink for its carbon": [56000, 74000, 0.02, 0.01, 0.029, 0.029, 0], "the same if its residues can form solids": [56000, 74000, 0.025, 0.017, 0.029, 0.062, 0.11], "Cu from the precursor alone, if its residues can form solids, and its carbon graphite, with no barrier": [56000, 74000, 0.025, 0.017, 0.029, 0.062, 0.12], "atoms from Al(CH3)3 alone, in one dose after a long exposure of the clean face": [0, 0, 0, 0, 0.02, 0.3, 2.9], "still_changing_in_the_last_cycle": "125 to 175 and 350 to 450 °C", "where_the_layer_swings_from_cycle_to_cycle_so_that_the_last_ones'_mean_is_given": "500 to 525 °C", "C left in broken ligands by its first dose": [0.081, 0.45, 4.9, 16, 17, 15, 12]}, "RPBE": {"outcomes": {"50 to 225 °C": "no growth of Cu", "250 to 300 °C": "no growth of Cu, with solid C favoured", "325 to 350 °C": "no growth of Cu, with solid Cu9Al4 favoured", "375 °C": "no growth of Cu, with solid C favoured", "400 to 475 °C": "no growth of Cu, with solid Cu9Al4 favoured; the co-reactant by itself, from the clean face, goes on depositing its own metal", "500 to 650 °C": "the cycles deposit an excess of the co-reactant's metal, with solid Cu9Al4 favoured; the co-reactant by itself, from the clean face, goes on depositing its own metal"}, "°C": [100, 150, 200, 250, 300, 350, 400], "Cu in a cycle": [0, 0, 0, 0, 0, 0, 0], "Al in a cycle": [0, 0, 0, 0, 0, 0, 0.26], "Cu from the precursor alone, with no sink for its carbon": [0, 0, 0, 0, 0, 0, 0], "Cu from the precursor alone, if its residues can form solids, and its carbon graphite, with no barrier": [0, 0, 0, 0, 0, 0, 0], "atoms from Al(CH3)3 alone, in one dose after a long exposure of the clean face": [0, 0, 0, 0, 0, 0.06, 0.24], "still_changing_in_the_last_cycle": "375 °C", "C left in broken ligands by its first dose": [0, 0, 0, 0, 0, 0, 0], "at_400_°C_where_the_cycles_give_no_growth": {"left_on_each_nm2": {"Al*": 13, "Al(CH3)*": 0.71}, "most_limiting_step": "The face is still slowly filling with C, of which the doses remove less than they bring."}}, "rev-vdW-DF2, if every adsorbate crowds every other": {"50 to 150 °C": "unlimited growth", "175 °C": "self-limited growth, with solid C favoured", "200 °C": "no growth of Cu, with solid C favoured", "225 °C": "self-limited growth, with solid C favoured", "250 to 300 °C": "no growth of Cu", "325 to 475 °C": "no growth of Cu, with solid Al2O3 favoured", "500 to 650 °C": "no growth of Cu, with solid C favoured"}}, "one_simulated_cycle": {"about": "The mean of the last 26 of the 100 cycles, which swing, of rev-vdW-DF2's simulation at 275 °C, on each nm². Only the largest amounts are given.", "doses": [{"dose": "Cu(P(CH3)3)(acac)", "gases_given_off_less_taken_up": {"P(CH3)3(g)": 2.3, "Cu(P(CH3)3)(acac)(g)": -2.3, "Al(acac)(CH3)2(g)": 0.16, "Al(CH3)3(g)": 0.12}, "left_after_its_purge": {"CH3C(CH)O*": 4.4, "Al(acac)*": 1.3, "CH3C(C)O*": 1.2, "Al(acac)(CH3)*": 0.77, "Al*": 0.27}}, {"dose": "Al(CH3)3", "gases_given_off_less_taken_up": {"Al(CH3)3(g)": -2.4, "CH3(g)": 2.3, "Al(acac)(CH3)2(g)": 2.1}, "left_after_its_purge": {"CH3C(CH)O*": 4.4, "Al(CH3)*": 1.5, "CH3C(C)O*": 1.2, "Al*": 1.2}}]}, "simulated_window_up_to_400_°C": {"rev-vdW-DF2": "none", "r²SCAN+rVV10": "none", "optB88-vdW": "175 °C", "RPBE": "none", "agreement": "The functionals disagree on whether there is one.", "rev-vdW-DF2, if every adsorbate crowds every other": "none", "what the precursor's own deposition leaves of each window if its carbon can also become graphite with no barrier": {"optB88-vdW": "175 °C"}, "self-limited growth, without the window's other conditions": {"rev-vdW-DF2": "175 to 350 °C", "r²SCAN+rVV10": "250 °C", "optB88-vdW": "175 to 350 °C", "RPBE": "none"}}}